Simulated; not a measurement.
{"formula": "Ba3Au2Zn2P4", "space_group": "P-3m1", "property": "relaxed structure and formation energy", "method": {"name": "r²SCAN", "program": "dft", "known_error": "On compounds other than oxides and halides in our tests, it missed measured formation enthalpies by 0.06 eV per atom and volumes by 1.6% on average. Its competing phases and elements may have used any of our builds. Put on one zero, their energies agreed within 0.13 meV per atom in nine of ten, but about one magnetic run in fifty ended in another state."}, "notes": ["A learned potential took the relaxation's first steps, and DFT finished it. No distortion of lower symmetry was looked for, except any that an order of spins or orbitals brings, so the crystal may be unstable against one.", "The values with spin–orbit coupling rest on a further run, with no atom moved. All the others leave it out.", "The hull is built from a list of measured and predicted phases of these elements, in the same method. Most of those were relaxed by a learned potential and then loosely by DFT, which in a few left the potential's cell as it was.", "In our tests the cohesive energies of 22 transition metals missed by 0.4 eV per atom on average, and a compound carries its elements' errors in proportion.", "A label such as Ba1 counts that element's sites, in the structure's order.", "The formation energy is relative to bcc Ba, fcc Au, hcp Zn and black P (measured enthalpies usually start from red P or else from white P, which lies higher).", "Our list of phases has no other structure of this formula, so none was compared."], "caution": "Some of these results are doubtful; see the notes after them.", "structure": {"cell": {"a": 4.324, "c": 16.552}, "sites": [["Ba", "1a", 0, 0, 0], ["Ba", "2c", 0, 0, 0.2809], ["Au", "2d", "1/3", "2/3", 0.1407], ["Zn", "2d", "1/3", "2/3", 0.5547], ["P", "2d", "1/3", "2/3", 0.4062], ["P", "2d", "1/3", "2/3", 0.86]], "relaxed_in": "r²SCAN", "before_relaxation": {"source": "a calculated one from the Open Quantum Materials Database", "space_group": "P-3m1", "cell": {"a": 4.352, "c": 16.664}, "sites": [["Ba", "1a", 0, 0, 0], ["Ba", "2c", 0, 0, 0.282], ["Au", "2d", "1/3", "2/3", 0.1409], ["Zn", "2d", "1/3", "2/3", 0.555], ["P", "2d", "1/3", "2/3", 0.4059], ["P", "2d", "1/3", "2/3", 0.8602]]}}, "values": {"formation_energy_eV_per_atom": -0.912, "energy_above_hull_meV_per_atom": 40, "cohesive_energy_eV_per_atom": 3.59, "band_gap_eV": 0.0, "states_at_fermi_level_per_eV_per_atom": 0.11, "unenhanced_sommerfeld_coefficient_mJ_per_K2_per_mol_of_atoms": 0.25, "density_g_per_cm3": 6.57, "volume_Å3_per_atom": 24.36, "magnetic_order": "none", "formation_energy_with_spin_orbit_eV_per_atom": -0.919, "band_gap_with_spin_orbit_eV": 0.0, "states_at_fermi_level_with_spin_orbit_per_eV_per_atom": 0.11, "dimensions_of_bonding": 3, "is_polar": false, "nearest_neighbours_Å": {"Zn–P": 2.46, "Au–P": 2.5, "Ba–P": 3.25}, "neighbours": {"Ba1": "6 P at 3.41 Å and 6 Au at 3.41 Å [BaP₆ octahedron, angles 79 to 101°]", "Ba2": "6 P (3 at 3.25 and 3 at 3.42 Å) and 3 Au at 3.41 Å [BaP₆ octahedron, angles 79 to 99°]", "Au": "3 P at 2.50 Å [AuP₃ trigonal plane]", "Zn": "4 P (1 at 2.46 and 3 at 2.58 Å) and 3 Zn at 3.08 Å [ZnP₄ tetrahedron, angles 105 to 114°]", "P1": "4 Zn (1 at 2.46 and 3 at 2.58 Å) and 3 Ba at 3.25 Å", "P2": "3 Au at 2.50 Å and 6 Ba (3 at 3.41 and 3 at 3.42 Å)"}, "shortest_distances_of_other_pairs_Å": {"Ba–Zn": 3.69}, "lowest_mixture_of_other_formulas": [{"formula": "BaAuP", "space_group": "P6_3/mmc", "share_of_atoms": 0.545, "formation_energy_eV_per_atom": -1.042, "structure_is_from": "the Materials Project"}, {"formula": "BaZn2P2", "space_group": "Pnma", "share_of_atoms": 0.455, "formation_energy_eV_per_atom": -0.845, "structure_is_by_analogy": true}], "energy_above_that_mixture_meV_per_atom": 40}, "notes_on_the_results": {"notes": ["The states at the Fermi level are averaged over about 0.1 eV. Its bands overlap so little that this average may be what gives it most of them, so they and the Sommerfeld coefficient are only rough.", "Through its 6 P, Ba1 shares faces with 2 Ba, edges with 6 Ba and 6 Au, and corners with 12 Ba (Ba–P–Ba 137°) and 6 Au. Through its 6 P, Ba2 shares a face with 1 Ba, edges with 6 Ba, 3 Au and 3 Zn, and corners with 6 Ba (Ba–P–Ba 137°), 3 Au and 6 Zn. Through its 3 P, Au shares edges with 6 Ba, and corners with 6 Ba and 6 Au (Au–P–Au 120°). Through its 4 P, Zn shares edges with 3 Ba and 3 Zn, and corners with 6 Ba and 6 Zn (Zn–P–Zn 114°).", "No lower state came from starting with parallel spins.", "It has no gap, as the valence and conduction bands overlap, by at least 0.20 eV.", "With spin–orbit coupling it has no gap, as the valence and conduction bands overlap by at least 0.20 eV. Without it there is none, as they overlap by at least 0.20 eV. The two overlaps come from different k-points, so a change in them needn't all be the coupling's.", "Its bands, in r²SCAN, touch or overlap only slightly, and that functional can close a real gap."]}, "run_times": {"relaxation_and_ground_state": ["The learned potential PET-MAD, first guess at the structure, which DFT may not use (11 atoms): 13 s on 4 vCPUs (AMD EPYC).", "r²SCAN single point, 5 runs (11 atoms): from 7 s (144 k-points, light settings) to 16 s (441 k-points) on 4 vCPUs (AMD EPYC), summing to 56 s.", "r²SCAN relaxation (11 atoms, 225 k-points, 5 steps): 11 s on 16 vCPUs (AMD EPYC).", "r²SCAN single point with band energies, 3 runs (11 atoms, 225 k-points): from 9 s (bands at 63 k-points) to 23 s (bands at 379 k-points) on 16 vCPUs (AMD EPYC), summing to 42 s.", "r²SCAN single point with band energies (11 atoms, 225 k-points, bands at 19 k-points): 14 s on 4 vCPUs (AMD EPYC).", "r²SCAN single point with density of states (11 atoms, 98 k-points, 784-point k-mesh for the density of states): 7 s on 16 vCPUs (AMD EPYC).", "r²SCAN+SOC single point with density of states (11 atoms, 98 k-points, 784-point k-mesh for the density of states): 21 s on 16 vCPUs (AMD EPYC).", "r²SCAN+SOC single point with band energies (11 atoms, 98 k-points, bands at 10 k-points): 10 s on 16 vCPUs (AMD EPYC).", "Together these used 30 vCPU-minutes."]}}